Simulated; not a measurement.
{"formula": "Ga7AlSb8", "space_group": "F-43m", "property": "band gap", "method": {"name": "HSE06, without phonons or spin–orbit coupling, but for the values that name the coupling", "program": "dft"}, "notes": ["Whether the gap is direct is left open, since the calculated cell is nearly 8 copies of a smaller one, whose bands it folds together.", "The change that spin–orbit coupling makes to the gap is from HSE06 made self-consistent with it.", "In our tests on 16 gaps under 4 eV, HSE06 with the coupling was 0.2 eV narrower than measured on average, and it can be 1 eV narrower in an ionic crystal."], "values": {"band_gap_eV": 0.93, "gap_type": null, "least_direct_gap_eV": null, "band_gap_with_spin_orbit_eV": 0.69}, "structure": {"cell": {"a": 12.222}, "sites": [["Ga", "4a", 0, 0, 0], ["Ga", "24g", 0.0002, 0.25, 0.25], ["Al", "4b", 0.5, 0.5, 0.5], ["Sb", "16e", 0.3746, 0.3746, 0.3746], ["Sb", "16e", 0.875, 0.875, 0.875]], "relaxed_in": "r²SCAN+rVV10", "starting_structure": "an ordered model of a disordered alloy, made by putting other elements into a structure from the Materials Project or the Crystallography Open Database and relaxing it with the learned potential PET-OMat"}, "ground_state": {"method": "r²SCAN+rVV10", "program": "dft", "energy_above_hull_meV_per_atom": 1, "band_gap_eV": 0.58, "band_gap_with_spin_orbit_eV": 0.37, "magnetic_order": "none"}, "notes_on_the_results": {"on_the_method": {"known_error": "In our tests on 27 semiconductors to which it gave under 1 eV, HSE06 missed the measured gap by 0.2 eV on average."}}, "run_times": {"this_property": ["HSE06 single point with band energies (16 atoms, 4×4×4 k-mesh, bands at 1 k-point): 1.8 min on 16 vCPUs (AMD EPYC).", "HSE06 single point (16 atoms, 2×2×2 k-mesh): 9 s on 16 vCPUs (AMD EPYC).", "HSE06+SOC single point (16 atoms, 2×2×2 k-mesh): 33 s on 16 vCPUs (AMD EPYC).", "Together these used 39 vCPU-minutes."]}}